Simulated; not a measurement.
{"formula": "BaMgAsH", "space_group": "P3m1", "property": "band gap", "method": {"name": "HSE06, without phonons or spin–orbit coupling, but for the values that name the coupling", "program": "dft", "known_error": "In our tests on 150 semiconductors to which it gave 1 to 4 eV, HSE06 missed the measured gap by 0.3 eV on average, and was up to about 1 eV too narrow in ionic ones."}, "notes": ["HSE06's band edges were sought on its k-mesh, at points where the ground state's bands lie at or near their edges, and where its own levels pointed to a narrower gap. So a place that symmetry doesn't fix is usually taken from those bands, and is only rough.", "Coordinates of k are in the reciprocal axes of the conventional cell."], "structure": {"cell": {"a": 4.506, "c": 5.12}, "sites": [["Ba", "1a", 0, 0, 0], ["Mg", "1b", "1/3", "2/3", 0.4634], ["As", "1c", "2/3", "1/3", 0.5456], ["H", "1b", "1/3", "2/3", 0.0884]], "relaxed_in": "r²SCAN", "starting_structure": "a calculated one from the Alexandria database"}, "values": {"band_gap_eV": 2.46, "gap_type": "indirect", "valence_top_at": "A", "conduction_bottom_at": "near k = (0.44, 0, 0.21)", "least_direct_gap_eV": 2.92, "least_direct_gap_at": "Γ", "band_gap_with_spin_orbit_eV": 2.43}, "ground_state": {"method": "r²SCAN", "program": "dft", "energy_above_hull_meV_per_atom": 0, "band_gap_eV": 2.22, "magnetic_order": "none"}, "notes_on_the_results": {"notes": ["The gap with spin–orbit coupling is HSE06's, less the 0.03 eV that the coupling takes from the gap in r²SCAN on this structure."]}, "run_times": {"this_property": ["HSE06 single point with band energies (4 atoms, 5×5×5 k-mesh, bands at 5 k-points): 17 s on 16 vCPUs (Intel Xeon).", "r²SCAN+SOC single point with band energies (4 atoms, 5×5×5 k-mesh, with a search for the band edges over many further k-points): 9 s on 16 vCPUs (Intel Xeon).", "Together these used 6.9 vCPU-minutes.", "Of these, the runs added for a study of the band edges with spin–orbit coupling (methods run: r²SCAN+SOC) used 2.4 vCPU-minutes.", "A calculation may also rest on runs that weren't added for it."]}}